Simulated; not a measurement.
{"formula": "Na3MoO4Cl", "space_group": "P4/nmm", "property": "the band gap in LAK, TASK, mTASK or HLE17, semilocal stand-ins for a hybrid", "method": {"name": "a meta-GGA made for gaps, starting from the crystal as relaxed in r²SCAN", "program": "VASP 6.6.1", "settings": {"functional": "LAK"}, "run_in": "LAK", "in_general": "Each meta-GGA is self-consistent on the ground state's structure and magnetic order, without spin–orbit coupling. Against measured gaps, our mean signed errors for s–p semiconductors and for insulators over 4.5 eV were: TASK +0.1 and −0.5 eV, mTASK +0.4 and +0.5, LAK −0.2 and −2.4, HLE17 −0.3 and −1.7, and r²SCAN −0.6 and −2.5. All were low for oxides with empty d shells, and TASK averaged −0.7 in oxides and fluorides. VASP gives the levels, and our own scripts find the band edges. Any check in GPAW calls Libxc through a wrapper of our own for LAK and HLE17, and makes some of its PAW files afresh."}, "values": {"band_gap_in_LAK_in_eV": 4.85, "excess_of_the_least_direct_gap_over_the_band_gap_in_LAK_in_eV": 0.03}, "structure": {"origin_choice": 2, "cell": {"a": 7.456, "c": 5.304}, "sites": [["Na", "2c", 0.25, 0.25, 0.3566], ["Na", "4d", 0, 0, 0], ["Mo", "2b", 0.75, 0.25, 0.5], ["O", "8i", 0.25, 0.5602, 0.299], ["Cl", "2c", 0.25, 0.25, 0.8415]], "relaxed_in": "r²SCAN", "starting_structure": "a measured one from the Crystallography Open Database"}, "notes_on_the_results": {"notes": ["Band gap in LAK, by VASP, on the structure that r²SCAN gave: 4.85 eV, indirect, from Z to Γ. The least direct gap is 4.88 eV, at Γ.", "Band gap in r²SCAN itself, by our DFT code in the ground state: 4.80 eV, indirect, from Z to Γ."]}, "run_times": {"this_calculation": ["VASP, LAK ground state and band-edge search (18 atoms, 45 k-points): 4.5 min on 16 vCPUs (AMD EPYC)."]}}